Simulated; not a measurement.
{"formula": "La4Au3Sn", "space_group": "Pmm2", "property": "Bader charges", "method": {"name": "r²SCAN, with Bader's analysis of the density", "program": "our DFT code", "known_error": "In our tests on over 100 crystals, our DFT code's and VASP's mean charges of an element differed by 0.01 e in the median, and by about 0.3 e at most, in perchlorates, where our DFT code's match a calculation with all the electrons."}, "notes": ["Sites are numbered by element in the order of the structure's list, and are given only where an element's atoms differ by 0.05 e or more.", "A Bader charge is not an oxidation state: in a salt it's usually smaller, and in an alloy it also counts how the atoms share the space.", "Our own script averages the atoms' charges, and gives any maximum of the density on a bond between two like atoms of a non-metal or metalloid to those atoms.", "Electrons between the atoms, as in an electride, count as an atom's unless the density has a maximum there.", "The values leave out spin–orbit coupling."], "caution": "The crystal's structure or ground state is in some doubt; see the notes after the results.", "structure": {"cell": {"a": 4.24, "b": 4.735, "c": 11.578}, "sites": [["La", "1a", 0, 0, 0], ["La", "1b", 0, 0.5, 0.2857], ["La", "1c", 0.5, 0, 0.5083], ["La", "1d", 0.5, 0.5, 0.7718], ["Au", "1a", 0, 0, 0.7259], ["Au", "1b", 0, 0.5, 0.5579], ["Au", "1c", 0.5, 0, 0.2341], ["Sn", "1d", 0.5, 0.5, 0.0625]], "relaxed_in": "r²SCAN", "starting_structure": "a calculated one from the Alexandria database"}, "values": {"mean_charges_e": {"La": 1.46, "Au": -1.51, "Sn": -1.32}, "charges_of_unlike_sites_e": {"La1": 1.37, "La2": 1.51, "La3": 1.51, "La4": 1.47}, "mean_basin_volumes_Å3": {"La": 24.6, "Au": 33.0, "Sn": 35.1}}, "ground_state": {"method": "r²SCAN", "program": "our DFT code", "energy_above_hull_meV_per_atom": 45, "magnetic_order": "ferromagnetic", "kind_of_order_is_decided_in_this_method": false}, "notes_on_the_results": {"notes": ["The remaining notes are on the crystal's structure and ground state.", "The magnetic order is undecided, since the lowest states are too close to rank with confidence. DFT often gives a metal weak moments that the real one lacks, so this one's may not be real."]}, "run_times": {"this_property": ["Our DFT code, r²SCAN single point with Bader charges (8 atoms, 378 k-points, spin-polarised): 1.8 min on 16 vCPUs (AMD EPYC)."]}}